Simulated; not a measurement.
{"formula": "Eu3S4", "space_group": "I-43d", "property": "optical response and colour of a metal", "method": {"name": "r²SCAN", "program": "dft", "known_error": "In our tests on 21 metals, its reflectance near 633 nm missed the measured one by 4 percentage points in the median, but by 19 to 28 in copper, TiN and AuAl₂, and in an earlier test by 38 in VN."}, "notes": ["The spectrum is that of independent particles, without local fields or spin–orbit coupling. The free electrons' damping isn't calculated, but taken as 0.1 eV. The transitions between bands are smeared by 0.1 eV, and their lifetimes, which would smooth peaks and dips, are left out.", "A reflectance is a flat surface's at normal incidence, and the colour is that of its mirror reflection in daylight. They and ε are means over polarisations. The film is free-standing and has that mean ε, and the sunlight is AM1.5G. The sphere is far smaller than the wavelength, and a value for a range is a mean over photon energy. The dip is the lowest clear local minimum from 390 to 750 nm, and its place is only rough.", "These are the figures of the magnetic order that is given, and can change much with that order. The plasma energy and colour can be far off if the moments are false. r²SCAN misplaces the f levels of Eu, so the transitions from or to them are unreliable.", "The lowest plasmon is taken as the first energy at which ε₁ rises through zero with an ε₂ under 2, or under 5 if that zero is sharp. The strongest peak of energy loss can lie far higher. Over 8 eV ε₁ often grazes zero, so the plasmon can be many eV wide, and another zero could have counted. Its energy hasn't been tested against measurement.", "The remaining notes are on the crystal's structure and ground state.", "r²SCAN can make the volume of a compound of divalent Eu 5% too small.", "r²SCAN can choose the wrong magnetic order in a metal."], "caution": "The crystal's structure or ground state is in some doubt; see the notes after the results.", "structure": {"cell": {"a": 8.576}, "sites": [["Eu", "12a", 0.375, 0, 0.25], ["S", "16c", 0.0724, 0.0724, 0.0724]], "relaxed_in": "r²SCAN", "starting_structure": "a measured one from the Crystallography Open Database"}, "values": {"unscreened_plasma_energy_of_free_electrons_eV": 1.05, "lowest_plasmon_eV": 16.48, "interband_onset_eV": null, "reflectance_percent": {"450 nm": 21, "550 nm": 14, "633 nm": 11, "650 nm": 10}, "permittivity_at_633_nm": {"ε1": 3.6, "ε2": 1.0}, "dip_in_reflectance": {"wavelength_nm": 660, "reflectance_percent": 9}, "interband_ε2": {"0.5 eV": 15, "0.75 eV": 7.2, "1 eV": 2.4, "1.25 eV": 4.9, "1.5 eV": 3.9, "2 eV": 1.0, "3 eV": 1.6, "5 eV": 7.5}, "colour_CIELAB": {"L*": 44, "a*": 0, "b*": -14, "C*": 14}, "sunlight_absorbed_by_an_opaque_piece_percent": 78, "daylight_through_a_10_nm_film_percent": 89, "absorption_of_a_small_sphere_in_water_um2_per_um3": {"400 to 700 nm": 3.2, "700 to 1350 nm": 10}, "mean_interband_ε2_from_800_to_2500_nm": 5.8}, "ground_state": {"method": "r²SCAN", "program": "dft", "energy_above_hull_meV_per_atom": 0, "magnetic_order": "ferromagnetic"}, "notes_on_the_results": {"notes": ["The mean ε₁ first rises through zero at 0.96 eV, but with an ε₂ of 2.6 that is too damped to count as a plasmon. With such a loss a zero counts only if its width is under a fifth of its energy, and this one's width is 0.21 eV, which depends on the assumed damping. The lowest zero that is sharp, or has little loss, is the plasmon at 16.48 eV.", "Up to 8 eV, the mean ε₂ of the transitions between bands has local peaks of 5.1 at 1.3 eV, 3.0 at 3.3 eV and 9.7 at 6.2 eV. It is already over 1 at 0.3 eV, the lowest energy that is looked at, so no onset is given. But it falls under 1 higher up. Counting only energies below 5 eV, it stays there longest from 2.09 eV, and that stretch ends at 2.86 eV. A clear window, in which it stays under 1 just above the plasmon, is looked for only where the plasmon lies under 5 eV.", "Between 0.5 and 5 eV, a small sphere of it in water absorbs with its most prominent peak at 0.88 eV, where its cross-section for each volume is 26 μm² per μm³ and ε is −2.4 + 3.3i. The sphere's plasmon needs ε₁ near −3.5 and a small ε₂.", "The remaining notes are on the crystal's structure and ground state.", "Learned potentials relaxed some other structures of this formula and put them higher, and DFT didn't calculate them, so one may still be lower.", "r²SCAN puts europium's filled 4f states too high, which often closes a gap, and then makes its magnetic order unreliable. In that functional the crystal's electrons nearly fill whole bands, so the real one may well be a semiconductor."]}, "run_times": {"this_property": ["r²SCAN single point with independent-particle optics (14 atoms, 7×7×7 k-mesh, 161 empty bands, spin-polarised): 19 min on 16 vCPUs (AMD EPYC)."]}}